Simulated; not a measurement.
{"formula": "RbOs2O6", "space_group": "P4_122", "property": "the elastic constants, and the bulk, shear and Young's moduli, in HSE06+D3", "method": {"name": "small strains in HSE06, starting from the crystal as relaxed in HSE06+D3", "program": "dft", "run_in": "HSE06+D3", "in_general": "The crystal is relaxed in HSE06, with D3 dispersion if its ground state is in HSE06+D3 or has layers, chains or molecules, and strained slightly along each independent direction, in its magnetic order. Each cell's atoms are relaxed on a coarse k-mesh, and r²SCAN's change of stress on a fine one corrects for that, except in magnetic, correlated or nearly gapless insulators. The moduli are Hill's means at 0 K. The DFT code relaxes the crystal and each strained cell's atoms, and gives the stresses. Our own scripts combine them and fit the constants."}, "caution": "Some of these results are doubtful; see the notes after them.", "values": {"bulk_modulus_in_HSE06+D3_in_GPa": null, "shear_modulus_in_HSE06+D3_in_GPa": null, "Young's_modulus_in_HSE06+D3_in_GPa": null}, "structure": {"cell": {"a": 7.113, "c": 10.039}, "sites": [["Rb", "4c", 0.2398, 0.2398, 0.375], ["Os", "4a", 0, 0.247, 0], ["Os", "4b", 0.5, 0.2521, 0], ["O", "4c", 0.5541, 0.5541, 0.375], ["O", "4c", 0.9503, 0.9503, 0.375], ["O", "8d", 0.0663, 0.4372, 0.8736], ["O", "8d", 0.2476, 0.2513, 0.6839]], "relaxed_in": "HSE06+D3", "starting_structure": "a measured one from the Crystallography Open Database"}, "notes_on_the_results": {"notes": ["There are no reliable elastic constants in HSE06+D3. A strained cell lies 1.8 meV per atom lower than it would if its stress were linear in the strain, so the stresses give no reliable elastic constants. That can happen where a strain lets an open shell's orbitals or spins settle into another state, or where the crystal is near an instability.", "A linear fit to the stresses all the same gives, in GPa, C₁₁ = 272, C₁₂ = 62.9, C₁₃ = 88.1, C₃₃ = 235, C₄₄ = 88.4, C₆₆ = 76.6 (atoms relaxed under strains of about 1%, x along a and y in the plane of a and b). Hill's mean of those gives a bulk modulus of 140 GPa and a shear modulus of 86.0 GPa. These numbers may be far off, and don't count as results."]}, "run_times": {"this_calculation": ["HSE06+D3 relaxation in a fixed cell for the elastic constants, 5 runs (36 atoms, 18 k-points, spin-polarised): from 3.8 min (5 steps) to 11 min (17 steps) on 32 vCPUs, summing to 36 min."]}}